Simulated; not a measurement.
{"material": "monolayer WSSe (S side down) on TiS₂", "family": "contacts to monolayer semiconductors", "design": {"channel": "S-down-WSSe", "contact": "TiS2", "face": null}, "system": "monolayer WSSe (S side down) on TiS₂", "channel": "WSSe (S side down)", "contact": "TiS₂", "contact_structure": "1T", "contact_face": "(0001)", "method": "One unstrained sheet on a slab of the contact, relaxed in r²SCAN+rVV10 by our DFT code, with 0.1 eV of Gaussian smearing, from a structure that the learned potential PET-MAD had chosen and relaxed. The free sheet's HSE06 band edges, with spin–orbit shifts from r²SCAN in VASP, are placed by the electrostatic potential at the sheet's innermost atoms. The values are the cells' weighted mean.", "check_against_measurements": {"summary": "Against published spectra of 18 monolayers on clean conductors (such as those of Bruix et al.), hole barriers were 0.20 eV off (root mean square, and 0.64 at worst), and the change from one channel to another 0.13 eV off, while three monolayer transistors' electron barriers (Xing et al. and Liu et al.) were 0.16 to 0.63 eV under the calculated ones. The change from one contact to another is much less sure: in those spectra it was 0.23 eV off, no better than predicting no change (0.20), and in devices, mostly of thicker flakes that were calculated as one sheet, it was 0.34 eV off against 0.42, a gain that rests on one laboratory's series, with only 5 of 14 large calculated changes measured at half their size or more. One more measured contact gave no result, as its relaxation didn't settle. A later comparison, with one spectrum each of MoSSe, WSSe, PtTe₂, phosphorene, arsenene and PbI₂ (such as that of Sakano et al.), was worse: their hole barriers were 0.38 eV off (0.73 for phosphorene), and a change of channel 0.41 eV, against 0.73 for predicting none. Beyond those, only the dichalcogenides of Mo and W, PtSe₂, InSe and GaSe were compared. The other properties, the metallic compounds and most of the other contacts weren't.", "properties": {"electron barrier": {"bar": "missed, with an error of 0.23 eV in a change of contact in spectra, against 0.20 for predicting no change, though it met the bar in devices and, over all the spectra, for a change of channel", "least_change_taken_as_resolved": "0.45 eV"}, "hole barrier": {"bar": "missed, with an error of 0.23 eV in a change of contact in spectra, against 0.20 for predicting no change, though it met the bar in devices and, over all the spectra, for a change of channel", "least_change_taken_as_resolved": "0.45 eV"}}, "failed": {"a barrier's change between two contacts, against spectra": "an error in a change of 0.23 eV, against a bar of 0.40 and 0.20 for predicting no change, though it beat that against devices"}}, "limits": "This is an ideal, clean and static contact to an undoped sheet, unlike a metal that is evaporated straight onto one. The free sheet's edges are moved rigidly, which leaves out the contact's screening of the gap and the mixing of their states. Barriers read from transistors can be far lower. Only pure Fe, Co and Ni have spin, and no charge density wave is looked for, though a contact's free top layer can relax into one. The sheet can shift one thin slab's work function by up to about 0.3 eV.", "notes": ["its edges are moved with the potential at its middle, so once carriers enter a band that lies on one side, the barriers can be off by about 0.3 eV"], "definitions": "The electron barrier is the sheet's conduction edge less the Fermi level, and the hole barrier the Fermi level less its valence edge. The spacing is between the two facing planes of atoms. The work of separation parts the two without letting either relax.", "free_sheet": {"structure": "Janus 2H", "lattice_A": [3.233, 3.233], "ionisation_energy_eV": 5.964, "electron_affinity_eV": 4.034}, "values": {"electron_barrier_eV": 1.711, "hole_barrier_eV": 0.219, "work_function_of_slab_underside_eV": 5.978, "vacuum_level_change_on_adding_sheet_eV": -0.939, "rigid_work_of_separation_J_per_m2": 0.282, "spacing_between_outer_planes_A": 3.292}, "cells": [{"contact_thickness": "2 layers", "contact_strains": [-0.0034, -0.0034], "area_A2": 190.09, "weight": 1, "values": {"electron_barrier_eV": 1.711, "hole_barrier_eV": 0.219, "work_function_of_slab_underside_eV": 5.978, "vacuum_level_change_on_adding_sheet_eV": -0.939, "rigid_work_of_separation_J_per_m2": 0.282, "spacing_between_outer_planes_A": 3.292}, "largest_force_eV_per_A": 0.013, "structure_from_learned_potential": {"cell_A": [[-4.849, 13.999, 0.0], [-9.699, -11.199, 0.0], [0.0, 0.0, 29.333]], "symbols": ["W", "S", "Se", "W", "S", "Se", "W", "S", "Se", "W", "S", "Se", "W", "S", "Se", "W", "S", "Se", "W", "S", "Se", "W", "S", "Se", "W", "S", "Se", "W", "S", "Se", "W", "S", "Se", "W", "S", "Se", "W", "S", "Se", "W", "S", "Se", "W", "S", "Se", "W", "S", "Se", "W", "S", "Se", "W", "S", "Se", "W", "S", "Se", "W", "S", "Se", "W", "S", "Se", "S", "S", "S", "S", "S", "S", "S", "S", "S", "S", "S", "S", "S", "S", "S", "S", "S", "S", "S", "Ti", "Ti", "Ti", "Ti", "Ti", "Ti", "Ti", "Ti", "Ti", "Ti", "Ti", "Ti", "Ti", "Ti", "Ti", "Ti", "Ti", "Ti", "Ti", "S", "S", "S", "S", "S", "S", "S", "S", "S", "S", "S", "S", "S", "S", "S", "S", "S", "S", "S", "S", "S", "S", "S", "S", "S", "S", "S", "S", "S", "S", "S", "S", "S", "S", "S", "S", "S", "S", "Ti", "Ti", "Ti", "Ti", "Ti", "Ti", "Ti", "Ti", "Ti", "Ti", "Ti", "Ti", "Ti", "Ti", "Ti", "Ti", "Ti", "Ti", "Ti", "S", "S", "S", "S", "S", "S", "S", "S", "S", "S", "S", "S", "S", "S", "S", "S", "S", "S", "S"], "positions_A": [[-13.639, -8.946, 20.634], [-13.638, -7.083, 19.101], [-13.64, -7.08, 22.332], [-15.258, -6.152, 20.635], [-15.259, -4.286, 19.113], [-15.257, -4.281, 22.331], [-16.876, -3.346, 20.635], [-16.867, -1.479, 19.105], [-16.873, -1.479, 22.331], [-18.491, -0.549, 20.633], [-18.496, 1.318, 19.107], [-18.492, 1.319, 22.331], [-12.026, -6.146, 20.633], [-12.022, -4.282, 19.101], [-12.024, -4.28, 22.33], [-13.64, -3.348, 20.633], [-13.638, -1.483, 19.102], [-13.64, -1.481, 22.331], [-15.256, -0.547, 20.634], [-15.257, 1.316, 19.102], [-15.258, 1.318, 22.333], [-16.875, 2.248, 20.635], [-16.868, 4.112, 19.109], [-16.872, 4.118, 22.331], [-10.409, -3.346, 20.633], [-10.407, -1.481, 19.101], [-10.409, -1.481, 22.331], [-12.025, -0.549, 20.633], [-12.026, 1.323, 19.112], [-12.025, 1.319, 22.331], [-13.645, 2.254, 20.635], [-13.637, 4.12, 19.103], [-13.641, 4.12, 22.333], [-15.256, 5.052, 20.633], [-15.26, 6.921, 19.104], [-15.259, 6.919, 22.331], [-8.792, -0.55, 20.634], [-8.79, 1.312, 19.106], [-8.791, 1.318, 22.331], [-10.407, 2.252, 20.635], [-10.4, 4.118, 19.106], [-10.406, 4.119, 22.333], [-12.024, 5.05, 20.635], [-12.026, 6.912, 19.106], [-12.025, 6.918, 22.333], [-13.642, 7.85, 20.634], [-13.634, 9.718, 19.112], [-13.64, 9.72, 22.33], [-5.561, -0.546, 20.634], [-5.554, 1.324, 19.107], [-5.558, 1.321, 22.331], [-7.176, 2.253, 20.634], [-7.176, 4.118, 19.103], [-7.175, 4.118, 22.332], [-8.791, 5.054, 20.635], [-8.793, 6.922, 19.105], [-8.792, 6.92, 22.333], [-10.41, 7.851, 20.635], [-10.406, 9.714, 19.103], [-10.407, 9.719, 22.332], [-12.021, 10.653, 20.635], [-12.022, 12.518, 19.101], [-12.024, 12.519, 22.333], [-9.438, -7.802, 15.765], [-6.377, -6.32, 15.763], [-9.194, -4.412, 15.753], [-11.996, -2.493, 15.768], [-6.125, -2.935, 15.769], [-8.933, -1.019, 15.77], [-11.735, 0.891, 15.754], [-3.057, -1.462, 15.763], [-5.872, 0.448, 15.763], [-8.678, 2.378, 15.762], [-11.493, 4.285, 15.762], [0.0, 0.013, 15.77], [-2.812, 1.933, 15.761], [-5.617, 3.842, 15.769], [-8.42, 5.753, 15.764], [-2.552, 5.316, 15.771], [-5.358, 7.238, 15.752], [-8.174, 9.144, 15.763], [-5.107, 10.622, 15.77], [-8.331, -6.181, 14.344], [-5.271, -4.705, 14.338], [-8.077, -2.788, 14.347], [-10.883, -0.877, 14.34], [-5.014, -1.318, 14.345], [-7.823, 0.599, 14.347], [-10.63, 2.516, 14.343], [-1.951, 0.158, 14.348], [-4.762, 2.073, 14.345], [-7.566, 3.99, 14.337], [-10.375, 5.904, 14.346], [-8.588, -9.57, 14.337], [-1.696, 3.548, 14.347], [-4.502, 5.459, 14.347], [-7.314, 7.376, 14.343], [-11.144, -4.265, 14.341], [-4.248, 8.854, 14.342], [-7.056, 10.765, 14.345], [-13.695, 1.04, 14.348], [-10.297, -6.033, 12.928], [-7.234, -4.556, 12.928], [-10.039, -2.642, 12.927], [-12.848, -0.725, 12.928], [-6.978, -1.168, 12.93], [-9.783, 0.748, 12.928], [-12.594, 2.661, 12.928], [-3.914, 0.305, 12.931], [-6.722, 2.219, 12.927], [-9.531, 4.139, 12.926], [-7.486, -7.946, 12.926], [-0.854, 1.78, 12.928], [-3.66, 3.696, 12.93], [-6.465, 5.611, 12.927], [-9.275, 7.525, 12.926], [-3.404, 7.084, 12.928], [-6.212, 9.002, 12.928], [-4.168, -3.082, 12.928], [-5.956, 12.39, 12.93], [-9.444, -7.81, 9.834], [-6.381, -6.336, 9.834], [-9.188, -4.421, 9.834], [-11.996, -2.505, 9.834], [-6.126, -2.947, 9.834], [-8.933, -1.032, 9.834], [-11.741, 0.884, 9.834], [-3.063, -1.474, 9.834], [-5.87, 0.442, 9.834], [-8.678, 2.358, 9.834], [-11.486, 4.274, 9.834], [0.0, 0.0, 9.834], [-2.808, 1.916, 9.834], [-5.615, 3.831, 9.834], [-8.423, 5.747, 9.834], [-2.552, 5.305, 9.834], [-5.36, 7.221, 9.834], [-8.168, 9.136, 9.834], [-5.105, 10.61, 9.834], [-8.338, -6.189, 8.419], [-5.275, -4.716, 8.419], [-8.082, -2.8, 8.419], [-10.89, -0.884, 8.419], [-5.02, -1.326, 8.419], [-7.827, 0.589, 8.419], [-10.635, 2.505, 8.419], [-1.957, 0.147, 8.419], [-4.764, 2.063, 8.419], [-7.572, 3.979, 8.419], [-10.38, 5.894, 8.419], [-8.593, -9.578, 8.419], [-1.702, 3.537, 8.419], [-4.509, 5.452, 8.419], [-7.317, 7.368, 8.419], [-11.145, -4.274, 8.419], [-4.254, 8.842, 8.419], [-7.062, 10.757, 8.419], [-13.698, 1.032, 8.419], [-10.294, -6.042, 7.0], [-7.232, -4.568, 7.0], [-10.039, -2.652, 7.0], [-12.847, -0.737, 7.0], [-6.976, -1.179, 7.0], [-9.784, 0.737, 7.0], [-12.592, 2.652, 7.0], [-3.914, 0.295, 7.0], [-6.721, 2.21, 7.0], [-9.529, 4.126, 7.0], [-7.487, -7.958, 7.0], [-0.851, 1.768, 7.0], [-3.658, 3.684, 7.0], [-6.466, 5.6, 7.0], [-9.274, 7.515, 7.0], [-3.403, 7.073, 7.0], [-6.211, 8.989, 7.0], [-4.169, -3.095, 7.0], [-5.956, 12.378, 7.0]]}, "structure_after_dft": {"cell_A": [[-4.849, 13.999, 0.0], [-9.699, -11.199, 0.0], [0.0, 0.0, 29.333]], "symbols": ["W", "S", "Se", "W", "S", "Se", "W", "S", "Se", "W", "S", "Se", "W", "S", "Se", "W", "S", "Se", "W", "S", "Se", "W", "S", "Se", "W", "S", "Se", "W", "S", "Se", "W", "S", "Se", "W", "S", "Se", "W", "S", "Se", "W", "S", "Se", "W", "S", "Se", "W", "S", "Se", "W", "S", "Se", "W", "S", "Se", "W", "S", "Se", "W", "S", "Se", "W", "S", "Se", "S", "S", "S", "S", "S", "S", "S", "S", "S", "S", "S", "S", "S", "S", "S", "S", "S", "S", "S", "Ti", "Ti", "Ti", "Ti", "Ti", "Ti", "Ti", "Ti", "Ti", "Ti", "Ti", "Ti", "Ti", "Ti", "Ti", "Ti", "Ti", "Ti", "Ti", "S", "S", "S", "S", "S", "S", "S", "S", "S", "S", "S", "S", "S", "S", "S", "S", "S", "S", "S", "S", "S", "S", "S", "S", "S", "S", "S", "S", "S", "S", "S", "S", "S", "S", "S", "S", "S", "S", "Ti", "Ti", "Ti", "Ti", "Ti", "Ti", "Ti", "Ti", "Ti", "Ti", "Ti", "Ti", "Ti", "Ti", "Ti", "Ti", "Ti", "Ti", "Ti", "S", "S", "S", "S", "S", "S", "S", "S", "S", "S", "S", "S", "S", "S", "S", "S", "S", "S", "S"], "positions_A": [[-13.635, -8.945, 20.543], [-13.636, -7.081, 19.008], [-13.638, -7.08, 22.24], [-15.255, -6.15, 20.542], [-15.258, -4.283, 19.023], [-15.256, -4.281, 22.24], [-16.873, -3.344, 20.543], [-16.865, -1.477, 19.013], [-16.87, -1.478, 22.24], [-18.488, -0.548, 20.541], [-18.495, 1.321, 19.017], [-18.491, 1.319, 22.24], [-12.024, -6.144, 20.542], [-12.023, -4.279, 19.009], [-12.022, -4.279, 22.24], [-13.638, -3.346, 20.542], [-13.637, -1.481, 19.01], [-13.637, -1.48, 22.24], [-15.252, -0.546, 20.542], [-15.258, 1.318, 19.008], [-15.256, 1.319, 22.241], [-16.873, 2.25, 20.543], [-16.868, 4.115, 19.018], [-16.869, 4.118, 22.24], [-10.406, -3.346, 20.542], [-10.407, -1.48, 19.01], [-10.407, -1.48, 22.24], [-12.022, -0.546, 20.542], [-12.026, 1.326, 19.021], [-12.024, 1.322, 22.241], [-13.642, 2.256, 20.542], [-13.637, 4.122, 19.009], [-13.638, 4.121, 22.24], [-15.253, 5.055, 20.541], [-15.26, 6.925, 19.012], [-15.257, 6.921, 22.24], [-8.79, -0.55, 20.542], [-8.791, 1.313, 19.014], [-8.789, 1.318, 22.24], [-10.404, 2.253, 20.543], [-10.398, 4.12, 19.014], [-10.403, 4.12, 22.241], [-12.02, 5.05, 20.542], [-12.027, 6.915, 19.014], [-12.024, 6.918, 22.24], [-13.64, 7.852, 20.543], [-13.634, 9.721, 19.022], [-13.637, 9.721, 22.241], [-5.558, -0.543, 20.543], [-5.554, 1.326, 19.016], [-5.556, 1.323, 22.24], [-7.174, 2.254, 20.541], [-7.176, 4.121, 19.009], [-7.174, 4.119, 22.24], [-8.787, 5.056, 20.542], [-8.792, 6.926, 19.012], [-8.79, 6.922, 22.24], [-10.409, 7.852, 20.542], [-10.405, 9.716, 19.01], [-10.404, 9.719, 22.24], [-12.018, 10.655, 20.542], [-12.021, 12.522, 19.008], [-12.022, 12.52, 22.241], [-9.437, -7.816, 15.722], [-6.373, -6.329, 15.724], [-9.195, -4.422, 15.71], [-11.995, -2.504, 15.724], [-6.124, -2.945, 15.724], [-8.932, -1.029, 15.729], [-11.736, 0.876, 15.711], [-3.054, -1.474, 15.717], [-5.872, 0.435, 15.719], [-8.674, 2.368, 15.72], [-11.495, 4.276, 15.723], [0.001, 0.003, 15.726], [-2.812, 1.923, 15.716], [-5.616, 3.83, 15.725], [-8.419, 5.739, 15.726], [-2.55, 5.304, 15.73], [-5.355, 7.227, 15.709], [-8.175, 9.135, 15.721], [-5.108, 10.611, 15.728], [-8.338, -6.191, 14.322], [-5.276, -4.715, 14.295], [-8.078, -2.797, 14.319], [-10.888, -0.887, 14.301], [-5.021, -1.325, 14.312], [-7.83, 0.588, 14.315], [-10.633, 2.507, 14.324], [-1.956, 0.146, 14.316], [-4.764, 2.064, 14.312], [-7.571, 3.981, 14.293], [-10.379, 5.895, 14.324], [-8.592, -9.579, 14.292], [-1.7, 3.541, 14.313], [-4.508, 5.448, 14.318], [-7.319, 7.37, 14.322], [-11.149, -4.272, 14.305], [-4.251, 8.845, 14.306], [-7.058, 10.756, 14.31], [-13.701, 1.034, 14.319], [-10.294, -6.045, 12.902], [-7.233, -4.568, 12.903], [-10.036, -2.651, 12.9], [-12.849, -0.736, 12.9], [-6.978, -1.18, 12.901], [-9.78, 0.739, 12.903], [-12.59, 2.65, 12.903], [-3.913, 0.295, 12.903], [-6.719, 2.208, 12.9], [-9.533, 4.128, 12.902], [-7.482, -7.953, 12.902], [-0.853, 1.769, 12.9], [-3.658, 3.687, 12.901], [-6.464, 5.602, 12.902], [-9.271, 7.511, 12.902], [-3.401, 7.072, 12.9], [-6.212, 8.991, 12.902], [-4.167, -3.092, 12.9], [-5.952, 12.379, 12.901], [-9.444, -7.81, 9.959], [-6.381, -6.336, 9.959], [-9.188, -4.421, 9.959], [-11.996, -2.505, 9.959], [-6.126, -2.947, 9.959], [-8.933, -1.032, 9.959], [-11.741, 0.884, 9.959], [-3.063, -1.474, 9.959], [-5.87, 0.442, 9.959], [-8.678, 2.358, 9.959], [-11.486, 4.274, 9.959], [0.0, 0.0, 9.959], [-2.808, 1.916, 9.959], [-5.615, 3.831, 9.959], [-8.423, 5.747, 9.959], [-2.552, 5.305, 9.959], [-5.36, 7.221, 9.959], [-8.168, 9.136, 9.959], [-5.105, 10.61, 9.959], [-8.338, -6.189, 8.55], [-5.275, -4.716, 8.55], [-8.082, -2.8, 8.55], [-10.89, -0.884, 8.55], [-5.02, -1.326, 8.55], [-7.827, 0.589, 8.55], [-10.635, 2.505, 8.55], [-1.957, 0.147, 8.55], [-4.764, 2.063, 8.55], [-7.572, 3.979, 8.55], [-10.38, 5.894, 8.55], [-8.593, -9.578, 8.55], [-1.702, 3.537, 8.55], [-4.509, 5.452, 8.55], [-7.317, 7.368, 8.55], [-11.145, -4.274, 8.55], [-4.254, 8.842, 8.55], [-7.062, 10.757, 8.55], [-13.698, 1.032, 8.55], [-10.294, -6.042, 7.139], [-7.232, -4.568, 7.139], [-10.039, -2.652, 7.139], [-12.847, -0.737, 7.139], [-6.976, -1.179, 7.139], [-9.784, 0.737, 7.139], [-12.592, 2.652, 7.139], [-3.914, 0.295, 7.139], [-6.721, 2.21, 7.139], [-9.529, 4.126, 7.139], [-7.487, -7.958, 7.139], [-0.851, 1.768, 7.139], [-3.658, 3.684, 7.139], [-6.466, 5.6, 7.139], [-9.274, 7.515, 7.139], [-3.403, 7.073, 7.139], [-6.211, 8.989, 7.139], [-4.169, -3.095, 7.139], [-5.956, 12.378, 7.139]]}}], "notes_on_the_results": {"notes": ["the sheet is polar, so its ionisation energy and affinity are those of the side that faces the contact; on the free sheet's far side the vacuum level differs from that side's by −0.71 eV, in r²SCAN"]}, "run_times": ["starting structure from the learned potential PET-MAD (177 atoms): 54 s on 16 vCPUs (AMD EPYC).", "r²SCAN+rVV10 relaxation in our DFT code (177 atoms): 1,807 s on 60 vCPUs (Intel Xeon).", "r²SCAN+rVV10 single point in our DFT code (177 atoms): 310 s on 60 vCPUs (Intel Xeon).", "r²SCAN+rVV10 single points on the whole and its two parts in our DFT code (177 atoms): 441 s on 60 vCPUs (AMD EPYC)."]}